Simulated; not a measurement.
{"formula": "YbSiO2(OH)2", "space_group": "P2_1/c", "property": "orbital make-up of the electronic states", "method": {"name": "r²SCAN+rVV10, with Löwdin's projections of the states", "program": "our DFT code", "known_error": "In our tests on 61 crystals, our DFT code and VASP agreed within 0.05 eV on a centre and 1 point on a share nine times in ten, but another choice of orbitals often changes a share by 10 to 60% of itself, and typically moves a centre by 0.1 eV, or by 0.3 for an early metal's d and 0.7 for a metal's p."}, "notes": ["Our DFT code projects the states on free atoms' orbitals, made orthogonal by Löwdin's method, and our own script averages over energy, so counts and shares are approximate.", "A shell's centre is the mean energy of the middle 80% of its filled states, over all its element's atoms, and its marks are the means around their 10% and 90% points. Its count includes its share of the bonds, so a formally empty shell has one too.", "Energies are from the valence-band top, and states are counted down to −12 eV. A shell may have gaps between its marks, so its centre is a mean and needn't be a level. Weight in a distant band can pull a mark far out, and the centre too.", "The shares of the highest filled and the lowest empty state are means over any states that are degenerate with them. Those within 0.3 eV can differ, since a flatter band nearby can outweigh that state.", "The d shell of Yb is wide enough to take in part of the neighbours' states, so its weight in the filled states can be too high.", "These states are calculated without spin–orbit coupling, which would split Yb 4f, and could mix or swap the make-up of the band edges.", "The remaining notes are on the crystal's structure and ground state.", "r²SCAN binds trivalent Yb too weakly, by about 0.6 eV for each Yb atom beyond its usual error, and divalent YbCl₂ by 0.4, in our tests against measurement.", "r²SCAN puts ytterbium's filled 4f states too high, so the real gap may be much wider than r²SCAN's."], "caution": "Some of these results are doubtful; see the notes after them.", "structure": {"cell": {"a": 5.025, "b": 5.925, "c": 11.631, "beta": 98.56}, "sites": [["Yb", "4e", 0.0622, 0.1668, 0.3619], ["H", "4e", 0.3882, 0.7278, 0.4666], ["H", "4e", 0.4907, 0.0755, 0.7553], ["Si", "4e", 0.214, 0.2033, 0.1178], ["O", "4e", 0.0749, 0.718, 0.9479], ["O", "4e", 0.2229, 0.5285, 0.6908], ["O", "4e", 0.2932, 0.0977, 0.7197], ["O", "4e", 0.4094, 0.2258, 0.0172]], "relaxed_in": "r²SCAN+rVV10", "starting_structure": "a calculated one from the Open Quantum Materials Database"}, "values": {"filled_shells": {"Yb 5d": {"electrons_per_atom": 0.7, "centre_eV": -7.66, "lower_mark_eV": -9.5, "upper_mark_eV": -5.4}, "Yb 4f": {"electrons_per_atom": 13.9, "centre_eV": -0.1, "lower_mark_eV": -0.2, "upper_mark_eV": 0.0}, "H 1s": {"electrons_per_atom": 0.1, "centre_eV": -9.14, "lower_mark_eV": -11.8, "upper_mark_eV": -6.4}, "Si 3p": {"electrons_per_atom": 0.7, "centre_eV": -8.74, "lower_mark_eV": -10.0, "upper_mark_eV": -7.1}, "O 2p": {"electrons_per_atom": 4.4, "centre_eV": -7.45, "lower_mark_eV": -9.4, "upper_mark_eV": -6.0}}, "shares_within_0.3_eV_of_the_valence_band_top_percent": {"Yb 4f": 99}, "shares_within_0.3_eV_of_the_conduction_band_bottom_percent": {"Yb 4f": 31, "H 1s": 5, "O 2p": 3, "Yb 5d": 2, "Si 3p": 1, "the rest": 58}, "shares_of_the_highest_filled_state_percent": {"Yb 4f": 98, "O 2p": 1}, "shares_of_the_lowest_empty_state_percent": {"Yb 4f": 62, "H 1s": 3, "Yb 5d": 1, "the rest": 34}}, "ground_state": {"method": "r²SCAN+rVV10", "program": "our DFT code", "energy_above_hull_meV_per_atom": 136, "magnetic_order": "none"}, "notes_on_the_results": {"notes": ["What a shell has below the lowest energy that is counted, as in the 2s bands of N, O and F, is left out, so its count can be short. That limit may run through a band here, so the marks and centres of H 1s may depend on it.", "The rest of the states lies in shells that aren't named, such as most elements' outer s, or in no orbital, as between the atoms. At the conduction-band bottom it is so large that the named shells are a poor description. Most metals' empty p shells aren't projected on, so their neighbours' counts and shares take in part of that weight.", "The remaining notes are on the crystal's structure and ground state.", "Spin–orbit coupling takes the ground state's density of states at the Fermi level from 0.00 to 3.28 per eV per atom."]}, "run_times": {"this_property": ["Our DFT code, r²SCAN+rVV10 single point with density of states (32 atoms, 126 k-points, 550-point k-mesh for the density of states): 2.6 min on 16 vCPUs (Intel Xeon)."]}}